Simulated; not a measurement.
{"property": "capture of carriers at a defect's level", "host": "4H-SiC", "formula": "SiC", "space_group": "P6_3mc", "defect": "S on a site of C next to vanadium (V, which isn't a vacancy) on a site of Si", "symbol": "S_C–V_Si", "level": "(+1/0)", "lies_on": "the quasi-cubic site of C and the quasi-cubic site of Si", "series": ["Capture at the levels of S_C–V_Si in 4H-SiC", "Capture at the (+1/0) level of S_C in 4H-SiC, alone and with a neighbouring defect", "Capture at the (+1/0) level of V_Si in 4H-SiC, alone and with a neighbouring defect"], "method": "Every value is calculated by DFT, and not measured, in our plane-wave PAW DFT code. Each is under its method's name: the screened hybrid HSE06; DD-r²SCAN, which is r²SCAN with a share of 1/ε∞ = 0.151 of unscreened exact exchange; the middle-range hybrid HISS; or plain r²SCAN, whose gap is too narrow. The cell has 160 sites, on r²SCAN's lattice, with a shifted 2×2×2 k-mesh and smooth cutoffs centred on 390 eV (HSE06, DD-r²SCAN, HISS and r²SCAN). Each charge's start came from a search of many sites, shapes and spins in r²SCAN and HSE06, on an earlier build. HSE06 relaxed those starts. To find two states that a downhill path joins, one charge's structure is then given the other charge and relaxed. Each method relaxed both states at those spins, and followed each along the line through the minima, with closed shells kept unpolarised. Lower electronic states were searched for at both minima's structures, and not at the other points. The points take a looser SCF tolerance than the default, which moved a test's energy by under 0.2 meV. Where the carrier leaves its orbital on the defect, the difference of the two curves is extended as a straight line. Levels have Kumagai and Oba's correction (Phys. Rev. B 89, 195205), and count from that method's own band edges. The ions beyond the cell are added, as a second vibration that a point charge displaces, to the relaxation energies, Huang–Rhys factors, light, barriers and cross-sections. Cross-sections follow Alkauskas, Yan and Van de Walle (Phys. Rev. B 90, 075202), on each method's anharmonic curves. All take HSE06's electron–phonon coupling with the bands within 26 meV of the edge, uncorrected for the cell's charge, and a point charge's Sommerfeld factor at HSE06's harmonic mean mass. That analysis is by our own code. There is no spin–orbit coupling, dispersion term, vibrational entropy or narrowing of the gap by vibrations.", "lab_check": {"result": "This kind missed most of the marks that were set before it was compared with measurements. Only its levels passed. The figures are HSE06's, mostly for Si, Ge and GaN, and no gate oxide or silicon nitride was checked.", "levels": "Passed in HSE06 and DD-r²SCAN, and missed in the other two. 55 of 57 were found, and missed by 0.13 eV on average (10% of the gap), and by up to 0.67. DD-r²SCAN's missed by 0.13, HISS's by 0.18 and r²SCAN's by 0.28. Differences within a host missed by 0.14 eV, which is 90% of their mean size, though those over 0.2 eV had the right sign in 93% of pairs. The only three in oxides (Ga₂O₃ and ZnO) were all about 0.4 eV too shallow (34 to 71% of their depth). HSE06's gaps of GaN and AlN are 8% too narrow, and the other hybrids' 5 to 16% too wide. Oxides' gaps may be further off.", "relaxation_energies": "Missed. 20 were too large by 0.17 eV on average (53% of the measured mean), as an offset and not a factor, and the other hybrids' were larger still. In GaN about 0.07 eV of that comes from how the measured ones are defined. Changes within a host were good to 28%, and those over 0.1 eV had the right sign in 96% of pairs. Ten phonon energies were 37% too low, largely as they leave out the ions beyond the cell.", "light": "Missed. All 16 energies were too low, by 0.45 eV on average (17%; DD-r²SCAN's missed by 12% and HISS's by 11%) and by up to 1.3 in ZnO, though changes over 0.2 eV within a host all had the right sign. Ten widths in GaN were within 11% on average, but their order was unreliable.", "cross_sections": "Missed badly. 30 of 44 got a value. The 16 that release under three times their relaxation energy were off by a median factor of 10, and by up to 10⁵. The other 14 were off by a median factor of about 6,000, and by up to 10¹⁰ or more, nearly all too low, as were all 7 at attractive centres.", "barriers": "Missed. The cross-sections' own had a value for only 11, which missed by 0.02 eV on average, or as much as their size. Of the 16 classical barriers on the curves, 8 were under 0.1 eV, and the rest were 0.12 to 2.3 eV. So a high barrier or a small cross-section here doesn't show that the real capture is slow."}, "known_error": "A random sample, of 69 levels of 25 defects, was repeated in HSE06 in a cell about twice as large, at one k-point. In gaps over 2 eV the levels moved by 0.3% of the gap on average, the relaxation energies by 1.5% of their mean and the barriers by 5% of theirs. In narrower gaps those were 1.3%, 7% and 27%, the last mostly in a few cases. Cross-sections typically moved under twofold, but at worst by over 10⁵ (in Ge). By the later, fuller set of those repeats, about one in nine distances between the minima, and one in seven Huang–Rhys factors, moved by 10% or more. Searching 26 crossings in all coordinates changed their barriers by about 20% of their mean, and lowered 5 by over 0.1 eV. In a small cell, VASP's HSE06 repeated 172 sums of the two relaxation energies to 0.3% of their mean in the wider gaps, and to 0.5% in the narrower. In one more it ended in another electronic state, and was 55% higher. A barrier that rests on an extended curve is rough. Searching 61 defects again, with three times the random moves, found a lower state at 7 of their 183 stable charges (4%).", "definitions": "Q is the mass-weighted distance along the straight line from the higher charge's minimum (x = 0) to the lower's (x = 1). A charge's relaxation energy is its energy at the other's structure above its own minimum. Its phonon energy is from the cell's curvature along Q about that minimum, and its Huang–Rhys factor counts the phonons in its relaxation. A barrier on the curves is the least classical energy at which the two states meet, with the carrier at its band's edge. Tunnelling or a crossing off the line can make a real activation energy far lower, and a repulsive centre's field adds to it. Marcus's is (released − λ)²/4λ, for the mean relaxation energy λ, where the two are within twofold. A capture is inverted if it releases more than the final charge's relaxation energy. Light's energies are vertical ones, between the level and that band's edge. They're given where they lie in the gap and both charges keep the carrier on the defect, and don't show that it glows. A width is at half height, for a Gaussian. It takes one vibration along the line for all those in the cell, and so is narrower than they would give wherever soft and stiff ones both take part. A cross-section is for direct capture by many phonons alone, into one final structure, and is the coefficient over √(3kT/m), with the density-of-states mass. It leaves out capture through excited or hydrogen-like states, other vibrations, Auger capture and light, so a real one can be far larger. The carrier is taken to be in its band, though many oxides trap holes by themselves. A host's atom between the sites, with an empty site beside it, has sometimes just swung aside by about 1 Å, with its bonds whole. A small v is a vacancy.", "notes_with_values_in_HSE06_unless_they_name_another_method": ["Some of these results are doubtful; see the notes after them."], "band_gap_eV": {"HSE06": 3.14, "DD-r²SCAN": 3.5, "HISS": 3.68, "r²SCAN": 2.61}, "level_above_valence_band_eV": {"HSE06": 2.8, "DD-r²SCAN": 2.94, "HISS": 3.06, "r²SCAN": 2.44}, "distance_between_the_minima_u½Å": {"HSE06": 0.68, "DD-r²SCAN": 0.69, "HISS": 0.73, "r²SCAN": 0.53}, "longest_move_of_an_atom_Å": {"HSE06": 0.09, "DD-r²SCAN": 0.09, "HISS": 0.1, "r²SCAN": 0.06}, "part_of_each_relaxation_energy_from_ions_beyond_the_cell_eV": 0.09, "states": [{"charge": 1, "net_spin_μB": 2, "structure_in_HSE06": "One V lies 0.56 Å from a 4-fold site of Si, with 4 C at 1.98 to 2.48 Å and 1 S at 2.31 Å. One S lies on a 4-fold site of C, with 3 Si at 2.18 Å and 1 V at 2.31 Å. Those two atoms are 2.31 Å apart.", "relaxation_energy_eV": {"HSE06": 0.33, "DD-r²SCAN": 0.34, "HISS": 0.41, "r²SCAN": 0.25}, "phonon_energy_meV": {"HSE06": 68, "DD-r²SCAN": 69, "HISS": 72, "r²SCAN": 69}, "Huang_Rhys_factor": {"HSE06": 4.3, "DD-r²SCAN": 4.5, "HISS": 5.1, "r²SCAN": 3.0}}, {"charge": 0, "net_spin_μB": 3, "structure_in_HSE06": "One V lies 0.57 Å from a 4-fold site of Si, with 4 C at 2.02 to 2.49 Å and 1 S at 2.30 Å. One S lies on a 4-fold site of C, with 3 Si at 2.17 Å and 1 V at 2.30 Å. Those two atoms are 2.30 Å apart.", "relaxation_energy_eV": {"HSE06": 0.29, "DD-r²SCAN": 0.31, "HISS": 0.38, "r²SCAN": 0.19}, "phonon_energy_meV": {"HSE06": 62, "DD-r²SCAN": 64, "HISS": 68, "r²SCAN": 62}, "Huang_Rhys_factor": {"HSE06": 4.0, "DD-r²SCAN": 4.3, "HISS": 5.0, "r²SCAN": 2.4}}], "electron_capture": {"reaction": "S_C–V_Si(+1) + e⁻ → S_C–V_Si(0)", "centre": "attractive", "energy_released_eV": {"HSE06": 0.34, "DD-r²SCAN": 0.56, "HISS": 0.63, "r²SCAN": 0.17}, "barrier_rests_on_an_extended_curve_in": "HSE06, DD-r²SCAN, HISS and r²SCAN", "barrier_on_the_curves_eV": {"HSE06": 0.0, "DD-r²SCAN": 0.05, "HISS": 0.05, "r²SCAN": 0.0}, "Marcus's_barrier_eV": {"HSE06": 0.0, "DD-r²SCAN": 0.04, "HISS": 0.03, "r²SCAN": 0.0}, "emitted_light_eV": {"HSE06": 0.05, "DD-r²SCAN": 0.25, "HISS": 0.25}, "absorbed_light_that_frees_the_carrier_eV": {"HSE06": 0.68, "DD-r²SCAN": 0.91, "HISS": 1.03, "r²SCAN": 0.41}, "direct_multiphonon_cross_section_at_300_K_cm²": {"HSE06": 1.1e-14, "DD-r²SCAN": 5.5e-15, "HISS": 6.1e-15, "r²SCAN": 7.6e-15}, "its_range_among_the_hybrids_in_decades": 0.3, "in_HSE06": {"coupling_eV_per_u½Å": 0.035, "coupling_taken_at": "S_C–V_Si(0)", "Sommerfeld_factor_at_300_K": 9.5, "coefficient_at_300_K_cm³_per_s": 2.2e-07, "cross_section_cm²": {"150 K": 2.2e-14, "450 K": 7.3e-15}, "its_activation_energy_near_300_K_eV": -0.03}}, "hole_capture": {"reaction": "S_C–V_Si(0) + h⁺ → S_C–V_Si(+1)", "centre": "neutral", "energy_released_eV": {"HSE06": 2.8, "DD-r²SCAN": 2.94, "HISS": 3.06, "r²SCAN": 2.44}, "barrier_on_the_curves_eV": {"HSE06": "over 2.5", "DD-r²SCAN": "over 2.5", "HISS": "over 2.5", "r²SCAN": "over 2.5"}, "Marcus's_barrier_eV": {"HSE06": "over 2.5", "DD-r²SCAN": "over 2.5", "HISS": "over 2.5", "r²SCAN": "over 2.5"}, "emitted_light_eV": {"HSE06": 2.47, "DD-r²SCAN": 2.59, "HISS": 2.65, "r²SCAN": 2.19}, "its_width_at_0_K_eV": {"HSE06": 0.39, "DD-r²SCAN": 0.4, "HISS": 0.43, "r²SCAN": 0.35}, "absorbed_light_that_frees_the_carrier_eV": {"HSE06": 3.09, "DD-r²SCAN": 3.25, "HISS": 3.43}, "doubts_on_the_cross_section": "In HSE06 the capture releases over three times its relaxation energy, where one vibration gives far too little, and other routes usually take over.", "direct_multiphonon_cross_section_at_300_K_cm²": {"HSE06": "under 1e-24", "DD-r²SCAN": "under 1e-24", "HISS": "under 1e-24", "r²SCAN": "under 1e-24"}, "in_HSE06": {"coupling_eV_per_u½Å": 0.0096, "coupling_taken_at": "S_C–V_Si(+1)", "Sommerfeld_factor_at_300_K": 1.0}}, "agreement_between_methods": {"the_level_lies": {"in the gap's upper half": "HSE06, DD-r²SCAN, HISS and r²SCAN"}, "the_lower_barrier_on_the_curves_is": {"the electron's": "HSE06, DD-r²SCAN, HISS and r²SCAN"}, "the_electron's_capture_is": {"inverted": "HSE06, DD-r²SCAN and HISS", "not inverted": "r²SCAN"}, "the_hole's_capture_is": {"inverted": "HSE06, DD-r²SCAN, HISS and r²SCAN"}, "range_of_λ_among_the_hybrids_as_percent_of_its_mean": 23}, "atoms_in_HSE06": {"orbital_that_takes_the_carrier": "By Löwdin's projections at x = 0.5 and one k-point, which can make like atoms differ, it has 55% on V1 (mostly d) and 6% on C3 (mostly p), and 5% on the half of the atoms that is furthest from the defect.", "bonds_and_near_distances_that_change_most_Å_from_+1_to_0": ["C2–V1 1.981 → 2.053", "C1–V1 1.981 → 2.050", "Si6–C1 1.838 → 1.803", "C3–V1 1.984 → 2.019", "Si5–C2 1.839 → 1.804", "C3–Si4 1.838 → 1.811"], "columns": "atom | place at x = 0, in Å from the defect's middle | move to x = 1, in Å | moments at x = 0 and 1, in μB | Bader charges likewise", "nearest_atoms": ["V1 | 0.00 0.00 -1.15 | 0.04 0.03 0.00 | 1.66 2.14 | 1.49 1.32", "S1 | 0.00 0.00 1.15 | 0.00 0.00 -0.01 | 0.05 0.09 | -1.54 -1.60", "C1 | -1.71 0.98 -1.28 | -0.04 0.01 0.00 | 0.02 0.05 | -2.66 -2.76", "C2 | 0.00 -1.98 -1.28 | -0.01 -0.04 0.00 | 0.02 0.05 | -2.66 -2.76", "C3 | 1.72 0.99 -1.28 | 0.08 0.04 -0.03 | 0.02 0.03 | -2.67 -2.77", "Si1 | 0.00 2.01 1.99 | 0.00 -0.01 -0.01 | 0.01 0.02 | 2.84 2.83", "Si2 | 1.74 -1.00 2.00 | -0.01 0.01 -0.01 | 0.01 0.02 | 2.84 2.83", "Si3 | -1.75 -1.01 1.99 | 0.01 0.00 -0.01 | 0.01 0.02 | 2.84 2.83", "Si4 | 3.12 0.01 -0.60 | 0.00 0.01 -0.01 | 0.01 0.03 | 2.88 2.88", "Si5 | -1.55 -2.70 -0.61 | 0.01 0.01 -0.01 | 0.01 0.04 | 2.88 2.88", "Si6 | -3.12 0.01 -0.61 | 0.01 0.00 -0.01 | 0.01 0.04 | 2.88 2.88"]}, "curves_in_HSE06": {"columns": "x | Q in u½Å | the cell's energy in eV above its own minimum, of S_C–V_Si(+1) | of S_C–V_Si(0). Brackets mark a point that the curve leaves out, as one charge's electrons are changing their state there or before it, and a dash one that wasn't obtained.", "points": ["-3.12 | -2.11 | 2.606 | –", "-2.31 | -1.56 | 1.407 | –", "-1.53 | -1.03 | 0.607 | –", "-0.75 | -0.51 | 0.144 | (0.483)", "0.00 | 0.00 | 0.000 | 0.205", "0.25 | 0.17 | 0.015 | 0.117", "0.50 | 0.34 | 0.061 | 0.053", "0.75 | 0.51 | 0.137 | 0.013", "1.00 | 0.68 | 0.242 | 0.000", "1.82 | 1.23 | 0.778 | 0.141", "2.69 | 1.81 | 1.660 | 0.597", "3.59 | 2.42 | 2.881 | 1.394", "4.55 | 3.07 | 4.498 | 2.592"]}, "host_crystal": {"primitive_cell_Å": ["3.0779 0.0000 0.0000", "-1.5390 2.6655 0.0000", "0.0000 0.0000 10.0772"], "supercell_matrix": [[0, 4, 0], [2, -1, -1], [-5, -2, 0]], "nearest_image_Å": 12.3, "means_over_directions_in_r²SCAN": {"optical_permittivity": 6.64, "static_permittivity": 10.0, "mean_longitudinal_optical_phonon_meV": 121}, "masses_of_one_band_and_valley_in_HSE06": {"electron": {"density_of_states": 0.35, "harmonic_mean": 0.34}, "hole": {"density_of_states": 1.6, "harmonic_mean": 0.68}}}, "notes_on_the_results": {"notes_with_values_in_HSE06_unless_they_name_another_method": ["In DD-r²SCAN and r²SCAN the carrier changes its orbital on the defect between the minima. The curves keep to one orbital, so barriers beyond that change are less sure."]}, "run_times": ["HSE06 relaxation and search for lower electronic states in our DFT code, 3 runs (160 atoms): 24 to 59 s each on one H100.", "HSE06 in our DFT code: both charges' relaxations, the points of both curves, and the searches for lower electronic states (160 atoms): 291 s on one H100.", "HSE06 relaxation of the perfect supercell, and band edges in the primitive cell, in our DFT code (160 atoms): 12 s on one H200.", "HSE06 electron–phonon couplings with the band edges in our DFT code (160 atoms): 161 s on one H100.", "DD-r²SCAN in our DFT code: both charges' relaxations, the points of both curves, and the searches for lower electronic states (160 atoms): 333 s on one H100.", "DD-r²SCAN relaxation of the perfect supercell, and band edges in the primitive cell, in our DFT code (160 atoms): 15 s on one H100.", "HISS in our DFT code: both charges' relaxations, the points of both curves, and the searches for lower electronic states (160 atoms): 349 s on one H100.", "HISS relaxation of the perfect supercell, and band edges in the primitive cell, in our DFT code (160 atoms): 33 s on one H200.", "r²SCAN in our DFT code: both charges' relaxations, the points of both curves, and the searches for lower electronic states (160 atoms): 1,254 s on 32 vCPUs (AMD EPYC 9755).", "r²SCAN relaxation of the perfect supercell, and band edges in the primitive cell, in our DFT code (160 atoms): 17 s on 32 vCPUs (AMD EPYC)."]}